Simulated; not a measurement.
{"material": "R-3c LaAlO₃(10-14), distorted by relaxation, on Im-3m W(110)", "what": "A dielectric film's permittivity, and the inverse capacitance of its ideal interface, calculated in r²SCAN+rVV10", "check_against_measurements": "The interface capacitance from this method failed its check against measurements, so it is only an ideal, abrupt interface's and shouldn't be taken for a real device's. On six measured capacitors it did worse than guessing, being about 60 m²/F too low for two of amorphous Al₂O₃, for which sapphire stood in, and from 7 too low to 9 too high for the others. The permittivities were far better than guessing, but also missed the bars that were set beforehand: the static one through a few crystals with soft modes, and the electronic one narrowly.", "cell": {"method": "Both lattices are from r²SCAN+rVV10 in VASP, and the electrode is strained to fit the film. This is the pair's smallest fit, whose faces needn't be those that would grow. The learned potential PET-MAD, with D3's dispersion, relaxed 32 placings and chose the endings and how the two lie. r²SCAN+rVV10 in our DFT code then relaxed the stack to 0.01 eV/Å, within any symmetry that it nearly had, and with the electrode's last 3 Å held where that potential left it. The DFT runs have no spin. It wasn't searched for unstable modes, and nothing tests whether the two would react.", "film": {"bulk_lattice_lengths_A": [5.35, 5.35, 13.066], "atoms": 80, "thickness_between_outer_atoms_A": 20.9, "plane_at_the_interface_before_relaxing": "2 O"}, "electrode": {"bulk_lattice_lengths_A": [3.159, 3.159, 3.159], "atoms": 30, "thickness_between_outer_atoms_A": 9.1, "plane_at_the_interface_before_relaxing": "6 W", "strain_in_the_plane": "−2.2% and −2.3%"}, "shortest_distance_across": "2.15 Å, from the electrode's W to the film's O"}, "warnings": ["Some of these results are doubtful; see the notes after them."], "definitions": "The permittivity is along the film's normal. For a film of thickness t, 1/C per area is t/(ε ε₀) plus this one interface's inverse capacitance, and a capacitor's other interface adds its own. t counts from where the film would begin if all its atoms had the density of its middle, and each Å by which that plane is moved into the film adds 11.29/ε m²/F. A negative value only means that the film acts thinner than t. The added oxide thickness is the same quantity in Å of SiO₂. The electrode's imperfect screening is included. A small part of that, the Fermi level's rise within its bands, was worked out from its levels outside the program. Here t counts from 1.59 Å above the electrode's highest atom. Our DFT code's own output counts t from the input's dielectric_boundary, midway between the two sides, and lacks that small part, so it prints another value.", "with_relaxed_ions": {"method": "r²SCAN+rVV10, on 5×4 k-points with 0.15 eV of Gaussian smearing. A charged sheet over the film draws in 3×10¹² electrons per cm², and the values come from a straight line through the potential's change in the film. The ions relax in its field, at 0 K, with the film free along its normal and in shear but clamped in its plane. Constant forces cancel those that the first relaxation left.", "program": "Our DFT code (PAW, 500 eV)", "known_error": "The permittivity was a median of 4% from measurements at room temperature, on 39 crystals, but four of the five measured above 30 came out 18 to 110% too high. The inverse capacitance failed its check, and in trials on about 40 stacks a thicker film, a tighter relaxation or an electrode's finer k-mesh moved it by up to 0.8 m²/F, but for one that then fell into another structure.", "warnings": ["Some of these results are doubtful; see the notes after them."], "errors_from_the_lines_bend_and_any_leak_alone": {"permittivity": 0.4, "inverse_capacitance_m2_per_F": 0.07}, "static_permittivity": 25.5, "inverse_interface_capacitance_m2_per_F": 0.8, "added_oxide_thickness_A": 0.3, "notes_on_the_results": {"warnings": ["The gate stack's results may be inaccurate because the permittivity varies by 1.4% near the middle of the film. Use a thicker film of one material."]}}, "with_frozen_ions": {"method": "r²SCAN+rVV10, on 5×4 k-points with 0.15 eV of Gaussian smearing. A charged sheet over the film draws in 3×10¹² electrons per cm², and the values come from a straight line through the potential's change in the film. The ions are frozen.", "program": "Our DFT code (PAW, 500 eV)", "known_error": "The permittivity was 5% too high on average, against 36 measured crystals. This inverse capacitance wasn't compared with measurements. A k-mesh twice as fine moved it by up to 0.3 m²/F on ten electrodes. VASP repeated it within 0.5 on five of the six stacks that had a value in both codes.", "errors_from_the_lines_bend_and_any_leak_alone": {"permittivity": 0.02, "inverse_capacitance_m2_per_F": 0.1}, "electronic_permittivity": 4.41, "inverse_interface_capacitance_m2_per_F": -0.7, "added_oxide_thickness_A": -0.3}, "bulk_crystal": {"method": "The dielectric response of the film's bulk crystal in r²SCAN+rVV10, along the film's normal, at 0 K and in a fixed cell", "program": "our DFT code", "known_error": "Against measurements, the electronic value was 5% too high on average (41 crystals). The static one was a median of 5% off (43), but up to 60% too high where a mode is soft, and over three times too high in rutile.", "pressure_at_this_lattice_GPa": 0.5, "static_permittivity": 26.4, "electronic_permittivity": 4.42}, "structure": {"about": "As relaxed above. The first 80 atoms are the film's.", "cell_in_the_plane_A": [[5.35, 0.0], [0.0, 7.558]], "symbols": "O O La La Al Al O O O O O O La La Al Al O O O O O O La La Al Al O O O O O O La La Al Al O O O O O O La La Al Al O O O O O O La La Al Al O O O O O O La La Al Al O O O O O O La La Al Al O O O O W W W W W W W W W W W W W W W W W W W W W W W W W W W W W W", "positions_A": "4.31 7.52 37.74; 0.99 3.74 37.74; 5.32 5.63 36.81; -0.03 1.85 36.81; 2.44 3.74 36.65; 2.85 7.52 36.65; 2.65 5.63 36.76; 2.65 1.85 36.76; 1.19 7.52 35.67; 4.10 3.74 35.67; 1.47 3.74 35.13; 3.82 7.53 35.13; 2.65 1.85 34.05; 2.65 5.63 34.05; -0.02 7.52 34.06; 5.31 3.74 34.06; -0.03 1.85 34.07; 5.32 5.63 34.08; 3.83 3.74 32.89; 1.46 7.52 32.89; 4.15 -0.04 32.54; 1.14 3.75 32.54; 5.32 5.63 31.38; 5.32 1.85 31.38; 2.63 3.74 31.38; 2.66 7.52 31.38; 2.65 5.63 31.38; 2.64 1.85 31.39; 1.17 7.52 30.19; 4.12 3.73 30.19; 1.45 3.75 29.89; 3.84 -0.02 29.89; 2.64 1.85 28.70; 2.65 5.63 28.70; 5.32 7.52 28.71; 5.32 3.75 28.71; -0.02 1.86 28.70; 5.31 5.63 28.72; 3.85 3.74 27.51; 1.44 7.51 27.51; 4.12 -0.03 27.23; 1.17 3.76 27.23; 5.32 5.63 26.03; 5.32 1.86 26.03; 2.64 3.75 26.03; 2.64 7.53 26.03; 2.66 5.64 26.02; 2.62 1.86 26.05; 1.17 7.52 24.83; 4.11 3.72 24.83; 1.44 3.75 24.56; 3.85 -0.01 24.56; 2.64 1.86 23.36; 2.64 5.64 23.36; 5.32 7.53 23.36; 5.32 3.75 23.36; 0.00 1.86 23.35; 5.29 5.64 23.39; 3.85 3.74 22.16; 1.44 7.49 22.17; 4.12 -0.02 21.87; 1.17 3.78 21.87; 5.31 5.64 20.69; 5.32 1.86 20.69; 2.65 3.75 20.69; 2.64 7.53 20.69; 2.68 5.64 20.68; 2.61 1.86 20.73; 1.19 7.52 19.51; 4.09 3.70 19.50; 1.46 3.77 19.14; 3.83 0.02 19.15; 2.62 1.86 18.01; 2.63 5.64 17.99; 0.02 7.53 18.08; 5.26 3.75 18.06; 0.03 1.87 18.08; 5.28 5.64 18.17; 3.89 3.75 16.81; 1.41 7.51 16.84; 0.85 2.44 6.00; 5.31 3.71 8.20; 0.85 2.44 10.48; 5.30 3.70 12.74; 0.85 2.47 14.93; 1.74 4.96 6.00; 0.85 6.22 8.20; 1.74 4.97 10.47; 0.85 6.23 12.76; 1.72 4.93 14.86; 2.64 7.48 6.00; 1.74 1.19 8.20; 2.63 7.48 10.48; 1.75 1.18 12.77; 2.66 7.50 15.10; 3.53 2.44 6.00; 2.63 3.71 8.20; 3.53 2.44 10.47; 2.64 3.71 12.73; 3.49 2.48 14.98; 4.42 4.96 6.00; 3.53 6.22 8.20; 4.42 4.97 10.48; 3.54 6.24 12.76; 4.43 4.95 15.07; 5.31 7.48 6.00; 4.42 1.19 8.20; 5.31 7.49 10.48; 4.41 1.17 12.76; 5.31 7.46 15.08"}, "notes_on_the_results": {"warnings": ["In the film's middle, bonds have changed by 0.07 Å rms and the spacing by +0.2%. So it is no longer quite the named crystal."]}, "run_times": ["structure search with the learned potential PET-MAD and D3 (110 atoms): 335 s on 16 vCPUs (AMD EPYC).", "r²SCAN+rVV10 relaxation of the stack in our DFT code (110 atoms): 658 s on 16 vCPUs (AMD EPYC).", "r²SCAN+rVV10 gating of the stack with frozen ions in our DFT code (110 atoms): 744 s on 16 vCPUs (AMD EPYC).", "r²SCAN+rVV10 gating of the stack with relaxed ions in our DFT code (110 atoms): 3,167 s on 32 vCPUs (AMD EPYC).", "r²SCAN+rVV10 dielectric response of the bulk crystal in our DFT code (10 atoms): 48 s on 16 vCPUs (AMD EPYC)."]}